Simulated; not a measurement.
{"formula": "Tl2EuCl8", "space_group": "P2/c", "property": "plasma frequency and Fermi velocity", "method": {"name": "r²SCAN+rVV10", "program": "The DFT code and BoltzTraP2 26.3.1", "known_error": "In our tests on 28 metals, its plasma frequencies missed the measured ones by 13% in the median and were mostly too high, most of all in the magnets Fe and FeSn, at 1.7 and 2.6 times the measured."}, "notes": ["BoltzTraP2 interpolated the bands from 288 irreducible k-points. The sums over the Fermi surface are at 300 K, without spin–orbit coupling. The plasma frequency is Drude's, unscreened. All electrons are taken to have one mean free path λ, which isn't calculated. Correlations that make electrons heavier are left out.", "These are the figures of the magnetic order that is given, and can change much with that order.", "The remaining notes are on the crystal's structure and ground state.", "r²SCAN can make the volume of a compound of divalent Eu 5% too small.", "Going by its formulas, the lowest mixture of competing phases holds more trivalent Eu than the crystal does. r²SCAN binds that ion too weakly, and so puts the crystal too low against that mixture, by up to about 30 meV per atom."], "caution": "Some of these results are doubtful; see the notes after them.", "values": {"plasma_frequency_eV": 0.61, "rms_fermi_velocity_1e5_m_per_s": 0.99, "resistivity_times_mean_free_path_1e-16_ohm_m2": 207, "lowest_plasma_frequency_eV": 0.35, "highest_plasma_frequency_eV": 0.79, "resistivity_times_mean_free_path_along_best_axis_1e-16_ohm_m2": 157, "resistivity_times_mean_free_path_along_worst_axis_1e-16_ohm_m2": 281}, "structure": {"cell": {"a": 6.674, "b": 6.967, "c": 13.274, "beta": 105.75}, "sites": [["Tl", "4g", 0.2276, 0.177, 0.4843], ["Eu", "2e", 0, 0.6937, 0.25], ["Cl", "4g", 0.1452, 0.0332, 0.136], ["Cl", "4g", 0.2064, 0.4518, 0.607], ["Cl", "4g", 0.2754, 0.6302, 0.8348], ["Cl", "4g", 0.348, 0.1506, 0.9097]], "relaxed_in": "r²SCAN+rVV10", "starting_structure": "a guess, made by putting other elements into another crystal's structure, and relaxing or resizing it with learned potentials"}, "ground_state": {"method": "r²SCAN+rVV10", "program": "dft", "energy_above_hull_meV_per_atom": 68, "magnetic_order": "antiferromagnetic", "kind_of_order_is_decided_in_this_method": false}, "notes_on_the_results": {"notes": ["The plasma frequency is 0.79 eV along c, 0.61 along b and 0.35 normal to the bc plane, with a root mean square of 0.61. On their own k-mesh, these sums have 0.39 states per eV and atom at the Fermi level.", "The resistivity times λ is 157 × 10⁻¹⁶ Ω m² at 8° from c, 217 along b and 281 at 8° from the normal to the bc plane, with a harmonic mean of 207.", "r²SCAN+rVV10 puts europium's filled 4f states too high, so the real crystal may be a semiconductor, with no Fermi surface.", "The remaining notes are on the crystal's structure and ground state.", "The crystal's relaxation moved far from the starting structure.", "The crystal's strongest bonds, judged by their lengths, formed layers before its relaxation, and now form a three-dimensional network.", "The magnetic order is undecided, since the lowest states are too close to rank with confidence.", "r²SCAN puts europium's filled 4f states too high, which often closes a gap. In that functional the crystal's electrons nearly fill whole bands, so the real one may well be a semiconductor.", "Spin–orbit coupling takes the ground state's density of states at the Fermi level from 0.40 to 0.68 per eV per atom. So large a change may come from a sharp peak, and is then unreliable.", "r²SCAN+rVV10 can choose the wrong magnetic order in a metal."]}, "run_times": {"this_property": ["r²SCAN+rVV10 single point with band energies, 5 runs (22 atoms, 150 k-points, spin-polarised): from 71 s (bands at 45 k-points) to 6.7 min (bands at 320 k-points) on 16 vCPUs, summing to 20 min.", "BoltzTraP2, band interpolation and Boltzmann transport, 3 runs (22 atoms, 22 bands): from 5 s (114 irreducible k-points) to 6 s (288 irreducible k-points) on 4 vCPUs (AMD EPYC), summing to 17 s.", "Together these used 5.3 vCPU-hours."]}}